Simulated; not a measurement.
{"formula": "LaPt2Ge2", "space_group": "P4/nmm", "property": "orbital make-up of the electronic states", "method": {"name": "r²SCAN, with Löwdin's projections of the states", "program": "our DFT code", "known_error": "In our tests on 61 crystals, our DFT code and VASP agreed within 0.05 eV on a centre and 1 point on a share nine times in ten, but another choice of orbitals often changes a share by 10 to 60% of itself, and typically moves a centre by 0.1 eV, or by 0.3 for an early metal's d and 0.7 for a metal's p."}, "notes": ["Our DFT code projects the states on free atoms' orbitals, made orthogonal by Löwdin's method, and our own script averages over energy, so counts and shares are approximate.", "A shell's centre is the mean energy of the middle 80% of its filled states, over all its element's atoms, and its marks are the means around their 10% and 90% points. Its count includes its share of the bonds, so a formally empty shell has one too.", "Energies are from the Fermi level, and states are counted down to −12 eV, or −17 for La 5d, Ge 4s and Ge 4p. A shell may have gaps between its marks, so its centre is a mean and needn't be a level. Weight in a distant band can pull a mark far out, and the centre too.", "Densities of states are of both spins, and are converged to about 5%, except beside narrow peaks and in dips. Those at the Fermi level are averaged over about 0.1 eV, so beside a steep edge they take in its tail.", "The rest of the states lies in shells that aren't named, such as most elements' outer s, or in no orbital, as between the atoms. Most metals' empty p shells aren't projected on, so their neighbours' counts and shares take in part of that weight.", "The d shell of La is wide enough to take in part of the neighbours' states, so its weight in the filled states and at the Fermi level can be too high.", "The f shell of La is empty in the free atom, so its count is mixed in from other states, and its weight in the filled states and at the Fermi level depends much on the projection.", "These states are calculated without spin–orbit coupling, which would split Pt 5d.", "The remaining notes are on the crystal's structure and ground state.", "A real form can lie above another if it is made at high pressure or temperature. DFT can also misrank two forms, as r²SCAN puts rutile above anatase, and hcp Co above bcc."], "caution": "The crystal's structure or ground state is in some doubt; see the notes after the results.", "values": {"filled_shells": {"La 5d": {"electrons_per_atom": 2.1, "centre_eV": -2.85, "lower_mark_eV": -8.3, "upper_mark_eV": -0.4}, "La 4f": {"electrons_per_atom": 0.2, "centre_eV": -2.23, "lower_mark_eV": -5.7, "upper_mark_eV": -0.3}, "Pt 5d": {"electrons_per_atom": 8.9, "centre_eV": -3.89, "lower_mark_eV": -5.7, "upper_mark_eV": -1.9}, "Ge 4s": {"electrons_per_atom": 1.4, "centre_eV": -9.21, "lower_mark_eV": -10.9, "upper_mark_eV": -2.9}, "Ge 4p": {"electrons_per_atom": 2.8, "centre_eV": -3.78, "lower_mark_eV": -6.5, "upper_mark_eV": -0.7}}, "states_at_the_fermi_level_per_eV_per_atom": 0.53, "mean_states_per_eV_per_atom_in_ranges_from_the_fermi_level": {"−1.5 to 0 eV": 0.5, "−0.3 to 0 eV": 0.47, "0 to 0.3 eV": 0.5, "0 to 1.5 eV": 0.36}, "shares_at_the_fermi_level_percent": {"Ge 4p": 30, "Pt 5d": 28, "La 5d": 27, "Ge 4s": 5, "La 4f": 4, "the rest": 7}, "states_at_the_fermi_level_per_eV_per_atom_of_its_element": {"La 5d": 0.72, "La 4f": 0.1, "Pt 5d": 0.37, "Ge 4s": 0.068, "Ge 4p": 0.39}}, "structure": {"origin_choice": 2, "cell": {"a": 4.424, "c": 9.946}, "sites": [["La", "2c", 0.25, 0.25, 0.2547], ["Pt", "2a", 0.75, 0.25, 0], ["Pt", "2c", 0.25, 0.25, 0.6208], ["Ge", "2b", 0.75, 0.25, 0.5], ["Ge", "2c", 0.25, 0.25, 0.8719]], "relaxed_in": "r²SCAN", "starting_structure": "a calculated one from the Materials Project"}, "ground_state": {"method": "r²SCAN", "program": "our DFT code", "energy_above_hull_meV_per_atom": 12, "magnetic_order": "none"}, "notes_on_the_results": {"notes": ["Within 1.5 eV of the Fermi level the density of states, per eV and atom and averaged over about 0.1 eV, is highest (0.62) at −0.80 eV. Within 1.5 eV of the Fermi level it is lowest (0.26) at +1.25 eV.", "The remaining notes are on the crystal's structure and ground state.", "The crystal lies 12 meV per atom above another structure of this formula, one from the Materials Project in space group P2_1/c."]}, "run_times": {"this_property": ["Our DFT code, r²SCAN single point with density of states (10 atoms, 256 k-points, 1,575-point k-mesh for the density of states): 18 s on 16 vCPUs (AMD EPYC)."]}}